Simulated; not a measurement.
{"formula": "K2Ag2SnTe4", "space_group": "Fmm2", "property": "electric field gradients and quadrupole couplings", "method": {"name": "r²SCAN+rVV10", "program": "dft", "known_error": "In our tests on 74 crystals, 83 quadrupole couplings of various elements lay typically 10% from the measured ones, and within 25% four times in five, though small ones can be far off."}, "notes": ["The gradients are for atoms at rest. Vzz is the tensor's principal value of largest size. A coupling is the size of eQVzz/h, for the isotope's tabulated quadrupole moment Q (Stone, IAEA, INDC(NDS)-0833, 2021). A site's number counts its element's sites in the structure's order.", "Spin–orbit coupling is left out, which can move the gradients at and beside Sn and Te. In our tests it moved some heavy elements' by next to nothing, and Bi's in Bi₂Se₃ by over half.", "The remaining notes are on the crystal's structure and ground state.", "r²SCAN+rVV10 puts Cu's and Ag's filled d levels too high, so such a compound's gap is typically 0.6 to 1.1 eV too narrow, and can close."], "values": {"sites": {"K": {"Vzz_1e21_V_per_m2": 1.35, "asymmetry": 0.3, "Vzz_axis": "along c (towards a neighbouring K)", "isotope": "39K", "quadrupole_coupling_size_MHz": 1.96, "highest_NQR_line_MHz": 0.998}, "Ag": {"Vzz_1e21_V_per_m2": -3.44, "asymmetry": 0.09}, "Sn": {"Vzz_1e21_V_per_m2": 0.75, "asymmetry": 0.72}, "Te1": {"Vzz_1e21_V_per_m2": 45.4, "asymmetry": 0.76}, "Te2": {"Vzz_1e21_V_per_m2": 42.6, "asymmetry": 0.38}}}, "structure": {"cell": {"a": 12.072, "b": 12.431, "c": 7.58}, "sites": [["K", "8b", 0.25, 0.25, 0], ["Ag", "8c", 0, 0.1133, 0.0958], ["Sn", "4a", 0, 0, 0.5197], ["Te", "8c", 0, 0.1761, 0.7451], ["Te", "8d", 0.1772, 0, 0.2828]], "relaxed_in": "r²SCAN+rVV10", "starting_structure": "a calculated one, made by putting other elements into a structure from the Materials Project or the Crystallography Open Database and relaxing it with the learned potential PET-OMat"}, "ground_state": {"method": "r²SCAN+rVV10", "program": "dft", "energy_above_hull_meV_per_atom": 1, "magnetic_order": "none"}, "run_times": {"this_property": ["r²SCAN+rVV10 single point with electric field gradients (9 atoms, 120 k-points): 33 s on 4 vCPUs (Intel Xeon)."]}}